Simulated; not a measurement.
{"formula": "ZnH2C4O4", "space_group": "C2/c", "property": "lattice thermal conductivity", "of": {"temperature_K": 600}, "method": {"name": "the phonons' Boltzmann equation with three-phonon, four-phonon and isotope scattering, and wave-like tunnelling between branches, on forces from r²SCAN", "program": "The DFT code, phono3py 4.13 and FourPhonon 1.3, with our own scripts for the force constants", "known_error": "In our tests near 300 K, some in PBEsol, crystals that were too anharmonic for this method or had imaginary modes came out at 0.3 to 4 times the measured value."}, "notes": ["An element's sites are numbered in the order in which the structure lists them.", "Wavevectors q are in the reciprocal axes of the conventional cell.", "The remaining notes are on the crystal's structure and ground state.", "The gap in r²SCAN is typically 20 to 30% too narrow, by our tests."], "caution": "Some of these results are doubtful; see the notes after them.", "values": {"conductivity_W_per_m_K": null}, "structure": {"cell": {"a": 8.241, "b": 5.296, "c": 11.351, "beta": 104.6}, "sites": [["Zn", "4e", 0, 0.1531, 0.25], ["H", "8f", 0.0827, 0.3042, 0.031], ["C", "8f", 0.2007, 0.2109, 0.0348], ["C", "8f", 0.2486, 0.0019, 0.6216], ["O", "8f", 0.1193, 0.3775, 0.3791], ["O", "8f", 0.1569, 0.0577, 0.6922]], "relaxed_in": "r²SCAN", "starting_structure": "a measured one from the Crystallography Open Database"}, "ground_state": {"method": "r²SCAN", "program": "dft", "energy_above_hull_meV_per_atom": 189, "magnetic_order": "none"}, "notes_on_the_results": {"notes": ["The conductivity isn't settled, since the calculation gives its phonons a mean width of 50.0% of their frequencies, counting none as over 100%, which is too wide for the method, whose limit is 8%. That width may be the method's error, since the crystal has stiff bonds, with phonons up to 3198 cm⁻¹, and where such bonds swing, as in a molecular ion, this method can overstate four-phonon scattering. Without four-phonon scattering, whose calculated rates are unsure once they are so high, the mean width would be 5.0%. The fitted force constants give no imaginary phonon.", "The solution itself came to 1.34 W/(m K), as a mean over directions. That and the figures below may be far off, and count as no values. In our tests, crystals that were too anharmonic mostly came out at 0.4 to 0.9 times their measured conductivities, but CuI at 4 times. The force constants were fitted to the forces in 70 randomly displaced supercells, with Born charges found by perturbation theory with r²SCAN.", "By direction, the solution came to 2.27 W/(m K) along a, 0.92 along b and 1.15 along c, and its principal values are 0.66, 0.92 and 2.42. The lowest lies 17° from the normal to a and b.", "The heat capacity is 2.75 MJ/(m³ K). In displacements as large as classical thermal motion's, the cubic forces are 19% of the harmonic ones. The strongest bonds set that figure, which says little of a loosely held atom. Over all the modes, most of which carry little heat, the phonons' widths are on average 50.0% of their frequencies, and would be 5.0% without four-phonon scattering. Four-phonon collisions make 76% of the scattering of those that carry the heat.", "Half of the heat is carried by phonons below 36 cm⁻¹, and nine tenths below 370, in a spectrum that reaches 3198 and whose widest gap runs from 1693 to 3192. Half is carried by free paths of over 1.0 nm, in modes that hold 0.36% of the heat capacity. Half is carried by phonons that are faster than 2.4 km/s, and half by those that live longer than 0.48 ps. These medians follow whichever modes still carry the heat, so more scattering can raise them. Those figures are of the mean over directions. In the worst one, half of the heat is carried by modes that hold 0.63% of the heat capacity, and the carriers' velocities have a median component that way of 1.2 km/s, and their lifetimes a median of 0.23 ps. In the best, those are 0.09%, 3.5 km/s and 0.49 ps.", "By frequency, in steps of 100 cm⁻¹ from zero, the shares of the heat are 81, 3, 2, 6, 1, 0 and 3%, with 5% above 700. By branch, counted from the lowest at each wavevector, the first 6 carry 19, 14, 42, 2, 3 and 1%, and the other 60 together 19%.", "These are the 8 modes with the largest shares of the heat on this mesh of 270 wavevectors, each with its number of equivalent wavevectors, its frequency, speed and lifetime, and their joint share: branch 3 at q = (0, 0, 1/3), ×2, 36 cm⁻¹, 5.7 km/s, 1.7 ps, 22.3%; branch 3 at q = (0, 1/9, 1/3), ×4, 40 cm⁻¹, 4.8 km/s, 0.48 ps, 7.0%; branch 3 at q = (1/5, 0, 1/3), ×2, 43 cm⁻¹, 3.9 km/s, 0.86 ps, 3.5%; branch 2 at q = (1/5, 1/9, 1/3), ×4, 25 cm⁻¹, 1.8 km/s, 1.9 ps, 3.0%; branch 3 at q = (0, 1/9, 0), ×2, 22 cm⁻¹, 3.0 km/s, 1.2 ps, 2.9%; branch 2 at q = (1/5, 0, 0), ×2, 27 cm⁻¹, 2.9 km/s, 0.62 ps, 1.7%; branch 1 at q = (0, 1/9, 1/3), ×4, 18 cm⁻¹, 2.3 km/s, 0.49 ps, 1.6%; branch 1 at q = (0, 2/9, 1/3), ×4, 27 cm⁻¹, 2.1 km/s, 0.73 ps, 1.5%. The modes nearest Γ also stand for the longer waves that the mesh misses, so their shares, and those of the lowest frequencies, depend on the mesh. The four-phonon rates are sampled at random, so the lifetime and share of a mode that is scattered mostly that way can be far off.", "It would be 53% higher without four-phonon scattering, the same with one isotope of each element, and the same by relaxation times. Tunnelling between modes gives 95% of it, or 1.3 W/(m K), which is left out of the shares of the heat above. In grains of 100 nm, whose walls scatter every phonon, it is 1.33 W/(m K), or 99% as much. That includes 1.3 W/(m K) of tunnelling, which was calculated again with the walls' scattering added to the modes' widths. Of the heat in those grains, tunnelling aside, half is carried below 38 cm⁻¹ and nine tenths below 370, and the lowest three branches carry 74%. With tunnelling, the conductivity within such a grain is 2.26 W/(m K) along a, 0.92 along b and 1.15 along c. Tunnelling isn't calculated again for the mean values without four-phonon scattering and with one isotope of each element, but is held at 1.3 W/(m K).", "By the fitted force constants, the lowest optical mode at Γ is 65 cm⁻¹, with 54% of its kinetic energy on O (47% on O1) and 36% on C (22% on C1 and 14% on C2); and the lowest mode of the waves that double the cell, at q = (0, 0, 1/2), is 21 cm⁻¹, with 45% of its kinetic energy on Zn, 35% on O (21% on O2 and 14% on O1) and 19% on C (11% on C2). Under 40 cm⁻¹ the fit can be off by tens of cm⁻¹, and can hide a weak instability. A mode can be low because its atoms are heavy, so these shares needn't show which atom is held most loosely.", "At 600 K its phonons are strongly damped. Heat then also shifts their frequencies, which is left out, and can change the value by a third or more. The widths and the four-phonon share may be too high, and the conductivity too low, since the crystal has stiff bonds, with phonons up to 3198 cm⁻¹, and where such bonds swing, as in a molecular ion, this method can overstate four-phonon scattering. Hydrogen's zero-point motion is large, and its effect on the force constants is left out. In our test, r²SCAN gave LiH 1.5 times its measured conductivity, and NaH 3 times a pressed pellet's.", "A separate calculation of its harmonic spectrum, by frozen waves, found no imaginary mode at its own wavevectors."]}, "run_times": {"this_property": ["Drawing of randomly displaced supercells: 3 s on 4 vCPUs (AMD EPYC).", "r²SCAN single point, 72 runs: from 5 s (66 atoms, 6 k-points) to 14 s (110 atoms, 6 k-points) on 16 vCPUs (AMD EPYC), summing to 11 min.", "r²SCAN single point, 2 runs (66 atoms, 3 k-points): 9 s each on 4 vCPUs (Intel Xeon).", "r²SCAN DFPT permittivity and Born charges with their ground state (22 atoms, 36 k-points, further k-points of its own for the field's response): 11 s on 16 vCPUs (AMD EPYC).", "phono3py and FourPhonon, phonon Boltzmann transport with three-phonon scattering and randomly sampled four-phonon processes, after a fit of force constants to given forces (22 atoms, 270 three-phonon q-points): 5.5 min on 16 vCPUs (Intel Xeon).", "Together these used 4.3 vCPU-hours."]}}